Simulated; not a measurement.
{"formula": "BaAg2AuIn", "space_group": "Imm2", "property": "orbital make-up of the electronic states", "method": {"name": "r²SCAN, with Löwdin's projections of the states", "program": "our DFT code", "known_error": "In our tests on 61 crystals, our DFT code and VASP agreed within 0.05 eV on a centre and 1 point on a share nine times in ten, but another choice of orbitals often changes a share by 10 to 60% of itself, and typically moves a centre by 0.1 eV, or by 0.3 for an early metal's d and 0.7 for a metal's p."}, "notes": ["Our DFT code projects the states on free atoms' orbitals, made orthogonal by Löwdin's method, and our own script averages over energy, so counts and shares are approximate.", "A shell's centre is the mean energy of the middle 80% of its filled states, over all its element's atoms, and its marks are the means around their 10% and 90% points. Its count includes its share of the bonds, so a formally empty shell has one too.", "Energies are from the Fermi level, and states are counted down to −12 eV, or −17 for Ba 5p, In 5s and In 5p. A shell may have gaps between its marks, so its centre is a mean and needn't be a level. Weight in a distant band can pull a mark far out, and the centre too.", "Densities of states are of both spins, and are converged to about 5%, except beside narrow peaks and in dips. Those at the Fermi level are averaged over about 0.1 eV, so beside a steep edge they take in its tail.", "The rest of the states lies in shells that aren't named, such as most elements' outer s, or in no orbital, as between the atoms. Most metals' empty p shells aren't projected on, so their neighbours' counts and shares take in part of that weight.", "The empty d shell of Ba is projected on for the shares, and not for the counts.", "The d shell of Ba is wide enough to take in part of the neighbours' states, so its weight at the Fermi level can be too high.", "These states are calculated without spin–orbit coupling, which would split Au 5d, Ba 5p and In 5p."], "values": {"filled_shells": {"Ba 5p": {"electrons_per_atom": 6.0, "centre_eV": -13.79, "lower_mark_eV": -13.9, "upper_mark_eV": -13.6}, "Ag 4d": {"electrons_per_atom": 9.9, "centre_eV": -4.81, "lower_mark_eV": -5.6, "upper_mark_eV": -3.6}, "Au 5d": {"electrons_per_atom": 9.7, "centre_eV": -4.51, "lower_mark_eV": -5.5, "upper_mark_eV": -3.5}, "In 5s": {"electrons_per_atom": 1.6, "centre_eV": -5.25, "lower_mark_eV": -7.4, "upper_mark_eV": -1.3}, "In 5p": {"electrons_per_atom": 2.5, "centre_eV": -2.55, "lower_mark_eV": -5.7, "upper_mark_eV": -0.3}}, "states_at_the_fermi_level_per_eV_per_atom": 0.36, "mean_states_per_eV_per_atom_in_ranges_from_the_fermi_level": {"−1.5 to 0 eV": 0.36, "−0.3 to 0 eV": 0.41, "0 to 0.3 eV": 0.36, "0 to 1.5 eV": 0.49}, "shares_at_the_fermi_level_percent": {"In 5p": 39, "Ba 5d": 23, "Ag 4d": 4, "In 5s": 4, "Au 5d": 4, "the rest": 26}, "states_at_the_fermi_level_per_eV_per_atom_of_its_element": {"Ba 5d": 0.41, "Ag 4d": 0.04, "Au 5d": 0.066, "In 5s": 0.076, "In 5p": 0.71}}, "structure": {"cell": {"a": 4.463, "b": 4.587, "c": 12.429}, "sites": [["Ba", "2a", 0, 0, 0], ["Ag", "2a", 0, 0, 0.3813], ["Ag", "2b", 0, 0.5, 0.7438], ["Au", "2a", 0, 0, 0.6054], ["In", "2b", 0, 0.5, 0.2463]], "relaxed_in": "r²SCAN", "starting_structure": "a calculated one from the Alexandria database"}, "ground_state": {"method": "r²SCAN", "program": "our DFT code", "energy_above_hull_meV_per_atom": 37, "magnetic_order": "none"}, "notes_on_the_results": {"notes": ["Within 1.5 eV of the Fermi level the density of states, per eV and atom and averaged over about 0.1 eV, is highest (0.69) at +0.75 eV. Within 1.5 eV of the Fermi level it is lowest (0.20) at −1.05 eV."]}, "run_times": {"this_property": ["Our DFT code, r²SCAN single point with density of states, 2 runs (5 atoms, 9×9×9 k-mesh, 16×16×16 k-mesh for the density of states): 36 to 42 s each on 16 vCPUs (AMD EPYC).", "Of these, the runs added for the analysis of the shells (methods run: r²SCAN) used 9.6 vCPU-minutes.", "Of these, the runs added for the analysis of the Fermi level (methods run: r²SCAN) used 11 vCPU-minutes.", "A calculation may also rest on runs that weren't added for it."]}}